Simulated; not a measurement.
{"formula": "Ca2FeWO6", "space_group": "P-1", "property": "refractive index and optical absorption", "method": {"name": "r²SCAN+U by independent particles, moved to HSE06's gap, without excitons, local fields, phonons or spin–orbit coupling", "program": "dft", "known_error": "We have no test on magnets, and in our tests on 54 other crystals with direct gaps over 1.2 eV, it missed the refractive index measured below the gap by 3% on average."}, "notes": ["In a magnet one shift for all transitions is crude, and those within an ion's own shell, which colour many such crystals, are missing. If p, d or f levels of W form a band edge, spin–orbit coupling mixes them, which can brighten a weak or forbidden transition, though not one that parity forbids, and can shrink the spread between polarisations.", "Spin–orbit coupling, which is left out, narrows the band gap by an estimated 0.05 eV, and may move the onsets by as much.", "The onsets share the error of HSE06's gap. In our tests on 44 magnetic insulators of 3d metals, HSE06 missed the measured gap, mostly an edge of absorption, by 0.7 eV on average, and was usually too wide.", "The remaining notes are on the crystal's structure and ground state.", "In our tests on oxides, the gap in r²SCAN with a U missed measured ones by 0.5 eV on average, and was about as often too wide as too narrow.", "r²SCAN+U can choose the wrong magnetic order, or give one to a crystal that really has none."], "caution": "Some of these results are doubtful; see the notes after them.", "structure": {"cell": {"a": 5.491, "b": 5.453, "c": 5.533, "alpha": 119.15, "beta": 91.33, "gamma": 118.81}, "sites": [["Ca", "2i", 0.2521, 0.5001, 0.7314], ["Fe", "1a", 0, 0, 0], ["W", "1f", 0.5, 0, 0.5], ["O", "2i", 0.1971, 0.8873, 0.6701], ["O", "2i", 0.2727, 0.5373, 0.1648], ["O", "2i", 0.3178, 0.1176, 0.3125]], "relaxed_in": "r²SCAN+U (U = 2.5 eV on Fe and 3 eV on W)", "starting_structure": "a calculated one from the Alexandria database"}, "values": {"refractive_index_at_long_wavelengths": 2.21, "electronic_permittivity": 4.89, "refractive_index_at_589_nm": 2.43, "refractive_index_at_589_nm_by_polarisation": {"at 41° from c": 2.28, "at 51° from b": 2.43, "at 43° from a": 2.56}, "birefringence_at_long_wavelengths": 0.077, "birefringence_at_589_nm": 0.279, "abbe_number": null, "onset_of_direct_absorption_at_1_per_μm_eV": 2.2, "onset_above_band_gap_eV": 0.22, "onset_of_direct_absorption_at_10_per_μm_eV": 2.65, "direct_absorption_at_589_nm_per_μm": 0.28, "efficiency_of_an_ideal_solar_cell_0.5_μm_thick_by_direct_absorption_percent": 16.1}, "ground_state": {"method": "r²SCAN+U", "program": "dft", "energy_above_hull_meV_per_atom": 25, "magnetic_order": "antiferromagnetic"}, "notes_on_the_results": {"notes": ["Every transition is moved up by 0.40 eV, which makes the least direct gap 2.06 eV, as in HSE06. The band gap in HSE06 is 1.99 eV, and without phonons nothing is absorbed between the two.", "The transition across r²SCAN+U's least direct gap is forbidden or nearly so: its Kane energy 2|p|²/m is under 0.01 eV. The first transition at that point whose mean Kane energy is 1 eV or more lies 2.76 eV higher.", "Some polarisation reaches 1 per μm at 2.12 eV, and at 2.38 eV all of them do, a spread of 0.25 eV. The first polarisation lies at 27° from a and the last at 37° from b, 78° apart.", "Up to 9 eV, the mean ε₂, smoothed by 0.1 eV, has peaks of 1.7 at 2.7 eV, 2.4 at 3.9 eV, 7.0 at 5.4 eV and 3.0 at 7.1 eV.", "Light of 589 nm lies above the direct gap, so the index there is the real part of a complex one, which we haven't tested and which can change fast with the wavelength. The mean index rises by 0.0393 from 656 to 486 nm, for an Abbe number of 36.4, which doesn't count, since the crystal absorbs at or near those wavelengths.", "Sunlight (AM1.5G) offers 14.9 mA/cm² above the band gap of 1.99 eV, of which a film 500 nm thick on a mirror, with no reflection at its front, absorbs 10.4 by direct transitions. With only the radiative loss of a perfect absorber with that gap, a film's efficiency would be 16.1%.", "The remaining notes are on the crystal's structure and ground state.", "The crystal lies 25 meV per atom above another structure of this formula, one from the Materials Project in space group P2_1/c.", "The lowest calculated mixture of competing phases rests on the fitted energy of Fe, with which that metal's compounds are usually off by 0.1 eV for each of its atoms, and seldom by over 0.3. Alloys and other metal-rich compounds of Fe are left out in r²SCAN+U, and one of them might lower the mixture."]}, "run_times": {"this_property": ["HSE06 single point with band energies, 2 runs (20 atoms, 32 k-points, bands at 1 k-point, spin-polarised): 67 to 75 s each on 16 vCPUs (AMD EPYC).", "PBEsol+U single point, 2 runs (20 atoms, 12 k-points, spin-polarised): 10 to 15 s each on 4 vCPUs (AMD EPYC).", "PBEsol+U search for the lowest filling of the orbitals (20 atoms, 12 k-points, spin-polarised, light settings): 43 s on 4 vCPUs (AMD EPYC).", "r²SCAN+U single point with independent-particle optics (20 atoms, 196 k-points, 181 bands, k·p interpolation between the k-points, spin-polarised): 2.3 min on 16 vCPUs (AMD EPYC).", "r²SCAN+U single point with independent-particle optics (20 atoms, 196 k-points, 1 k-point for the optics, 68 empty bands, spin-polarised): 2.2 min on 16 vCPUs (AMD EPYC).", "Together these used 1.9 vCPU-hours."]}}